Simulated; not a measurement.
{"formula": "Na2Cu2ZrSe4", "space_group": "C2/m", "property": "plasma frequency and Fermi velocity", "method": {"name": "r²SCAN", "program": "The DFT code and BoltzTraP2 26.3.1", "known_error": "In our tests on 28 metals, its plasma frequencies missed the measured ones by 13% in the median and were mostly too high, most of all in the magnets Fe and FeSn, at 1.7 and 2.6 times the measured."}, "notes": ["BoltzTraP2 interpolated the bands from 6388 irreducible k-points. The sums over the Fermi surface are at 300 K, without spin–orbit coupling. The plasma frequency is Drude's, unscreened. All electrons are taken to have one mean free path λ, which isn't calculated. Correlations that make electrons heavier are left out.", "The remaining notes are on the crystal's structure and ground state.", "r²SCAN puts Cu's and Ag's filled d levels too high, so such a compound's gap is typically 0.6 to 1.1 eV too narrow, and can close."], "caution": "Some of these results are doubtful; see the notes after them.", "values": {"plasma_frequency_eV": 0.45, "rms_fermi_velocity_1e5_m_per_s": 1.87, "resistivity_times_mean_free_path_1e-16_ohm_m2": 495, "lowest_plasma_frequency_eV": 0.25, "highest_plasma_frequency_eV": 0.65, "resistivity_times_mean_free_path_along_best_axis_1e-16_ohm_m2": 262, "resistivity_times_mean_free_path_along_worst_axis_1e-16_ohm_m2": null}, "structure": {"cell": {"a": 14.226, "b": 3.876, "c": 7.382, "beta": 112.21}, "sites": [["Na", "4i", 0.1369, 0, 0.5651], ["Cu", "4i", 0.3168, 0, 0.0091], ["Zr", "2a", 0, 0, 0], ["Se", "4i", 0.2048, 0, 0.2066], ["Se", "4i", 0.4881, 0, 0.2492]], "relaxed_in": "r²SCAN", "starting_structure": "a calculated one, made by putting other elements into a structure from the Materials Project or the Crystallography Open Database and relaxing it with the learned potential PET-OMat"}, "ground_state": {"method": "r²SCAN", "program": "dft", "energy_above_hull_meV_per_atom": 9, "magnetic_order": "none"}, "notes_on_the_results": {"notes": ["The plasma frequency is 0.65 eV along b, 0.37 at 4° from c and 0.25 at 4° from the normal to the bc plane, with a root mean square of 0.45. On their own k-mesh, these sums have 0.047 states per eV and atom at the Fermi level.", "The resistivity times λ is 262 × 10⁻¹⁶ Ω m² along b, 692 at 9° from c and 1200 at 9° from the normal to the bc plane, with a harmonic mean of 495. A product of over 999 isn't given as a value, since it is only rough, and the k-mesh's noise can make it far too low.", "In this method it has few carriers, whose number rests on a slight overlap of the bands, so these figures are only rough."]}, "run_times": {"this_property": ["r²SCAN single point with band energies, 13 runs (9 atoms, 288 k-points): from 8 s (bands at 121 k-points) to 50 s (bands at 1,597 k-points) on 16 vCPUs, summing to 4.5 min.", "BoltzTraP2, band interpolation and Boltzmann transport, 4 runs (9 atoms, 3 bands): from 2 s (121 irreducible k-points) to 19 s (2,360 irreducible k-points) on 4 vCPUs (Intel Xeon), summing to 26 s.", "BoltzTraP2, band interpolation and Boltzmann transport (9 atoms, 3 bands, 6,388 irreducible k-points): 93 s on 32 vCPUs (AMD EPYC).", "Together these used 2.1 vCPU-hours."]}}